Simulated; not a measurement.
{"formula": "SrCaAl2Si2N6", "space_group": "P1", "property": "electronic permittivity and Born charges", "method": {"name": "HSE06 perturbation theory, with the ions held, on the structure from r²SCAN", "program": "dft", "known_error": "In our tests of HSE06 on 19 crystals without moments, the electronic permittivity was typically 2% from the measured one, and at worst 35% too low."}, "notes": ["The indices and the reflectance, at normal incidence, hold well below the gap and above the vibrations, and the polarisability is by Clausius and Mossotti's relation. A single permittivity is a mean over directions, and the single index and the reflectance follow from the mean electronic permittivity. The principal indices are listed lowest first, and the birefringence is their spread.", "Tensors have x along a and y in the plane of a and b, and a Born tensor is that of the atom at its site's listed position, with a row for each direction of the field. An element's sites are numbered in the structure's order.", "The structure's stability wasn't tested in HSE06.", "The remaining notes are on the crystal's structure and ground state.", "The gap in r²SCAN is typically 20 to 30% too narrow, by our tests."], "values": {"electronic_permittivity": 4.34, "refractive_index": 2.08, "principal_refractive_indices": [2.058, 2.081, 2.11], "birefringence": 0.052, "reflectance_below_the_gap": 0.123, "electronic_polarisability_Å3_per_formula_unit": 18.1, "electronic_permittivity_tensor": [[4.33, -0.01, -0.01], [-0.01, 4.4, -0.09], [-0.01, -0.09, 4.29]], "born_charges_e": [{"site": "Sr", "mean": 2.46, "tensor": [[2.41, -0.04, -0.07], [-0.04, 2.52, -0.05], [-0.06, -0.06, 2.44]]}, {"site": "Ca", "mean": 2.43, "tensor": [[2.41, 0.03, 0.08], [0.04, 2.51, -0.07], [0.07, -0.08, 2.36]]}, {"site": "Al1", "mean": 2.62, "tensor": [[2.57, 0.09, -0.02], [0.04, 2.62, -0.05], [-0.14, -0.13, 2.68]]}, {"site": "Al2", "mean": 2.63, "tensor": [[2.59, -0.09, -0.02], [-0.04, 2.63, -0.05], [0.11, -0.17, 2.68]]}, {"site": "Si1", "mean": 3.09, "tensor": [[3.13, -0.15, -0.02], [-0.05, 3.16, -0.16], [0.07, -0.13, 2.99]]}, {"site": "Si2", "mean": 3.1, "tensor": [[3.13, 0.1, 0.01], [0.03, 3.2, -0.18], [-0.07, -0.08, 2.97]]}, {"site": "N1", "mean": -2.7, "tensor": [[-3.05, -0.29, 0.13], [-0.38, -2.88, -0.22], [0.11, -0.25, -2.16]]}, {"site": "N2", "mean": -2.68, "tensor": [[-2.65, 0.16, 0.19], [0.22, -2.28, -0.07], [0.19, 0.01, -3.11]]}, {"site": "N3", "mean": -2.78, "tensor": [[-2.5, -0.02, -0.03], [0, -3.15, 0.62], [-0.02, 0.61, -2.68]]}, {"site": "N4", "mean": -2.71, "tensor": [[-3.03, 0.33, -0.11], [0.4, -2.85, -0.26], [-0.1, -0.22, -2.27]]}, {"site": "N5", "mean": -2.7, "tensor": [[-2.62, -0.15, -0.16], [-0.22, -2.32, -0.06], [-0.16, -0.05, -3.15]]}, {"site": "N6", "mean": -2.77, "tensor": [[-2.38, 0.03, 0.02], [0, -3.17, 0.57], [0, 0.56, -2.76]]}]}, "structure": {"cell": {"a": 5.109, "b": 5.681, "c": 5.717, "alpha": 119.87, "beta": 90.1, "gamma": 90.16}, "sites": [["Sr", "1a", 0, 0, 0], ["Ca", "1a", 0.4976, 0.6258, 0.6131], ["Al", "1a", 0.0228, 0.3047, 0.6474], ["Al", "1a", 0.525, 0.3474, 0.9887], ["Si", "1a", 0.0177, 0.6563, 0.2974], ["Si", "1a", 0.5205, 0.994, 0.3427], ["N", "1a", 0.3559, 0.683, 0.2365], ["N", "1a", 0.3806, 0.23, 0.6487], ["N", "1a", 0.4995, 0.084, 0.0949], ["N", "1a", 0.8534, 0.9676, 0.419], ["N", "1a", 0.8781, 0.4379, 0.9872], ["N", "1a", 0.991, 0.5526, 0.5306]], "relaxed_in": "r²SCAN", "starting_structure": "a calculated one from the Materials Project"}, "ground_state": {"method": "r²SCAN", "program": "dft", "energy_above_hull_meV_per_atom": 12, "magnetic_order": "none"}, "run_times": {"this_property": ["HSE06 single point (12 atoms, 3×3×3 k-mesh): 12 s on 16 vCPUs (AMD EPYC).", "HSE06 DFPT permittivity and Born charges with their ground state (12 atoms, 3×3×3 k-mesh, further k-points of its own for the field's response): 40 s on 16 vCPUs (AMD EPYC).", "Together these used 14 vCPU-minutes."]}}